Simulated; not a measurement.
{"formula": "C5H8Cu2N4", "space_group": "Pna2_1", "property": "effective masses", "method": {"name": "r²SCAN+rVV10 without spin–orbit coupling or phonons, as the bare bands' conductivity masses, averaged over each edge's carriers at 300 K", "program": "The DFT code and BoltzTraP2 26.3.1", "known_error": "We have no test on bands as narrow as its holes', whose masses depend strongly on the functional, and whose real carriers often hop as small polarons, while in our tests the electrons' masses of 12 semiconductors were 8% off HSE06's."}, "notes": ["A carrier's mass is the harmonic mean over directions.", "The distance to the next band is the least at one k-point, among the states within 0.1 eV of the edge.", "Coordinates of k are in the reciprocal axes of the conventional cell.", "The remaining notes are on the crystal's structure and ground state.", "The gap in r²SCAN+rVV10 is typically 20 to 30% too narrow, by our tests."], "caution": "Some of these results are doubtful; see the notes after them.", "values": {"electron_mass_mₑ": 0.99, "electron_masses_by_direction_mₑ": {"along c": 0.86, "along b": 0.98, "along a": 1.2}, "electron_density_of_states_mass_mₑ": 0.97, "effective_density_of_conduction_states_at_300_K_per_cm3": 2.4e+19, "conduction_bottom_at": "Γ", "distance_to_the_next_conduction_band_eV": 0.16, "hole_mass_mₑ": 4.5, "hole_masses_by_direction_mₑ": {"along c": 2.5, "along a": 5.1, "along b": 17}, "hole_density_of_states_mass_mₑ": 6.8, "effective_density_of_valence_states_at_300_K_per_cm3": 4.4e+20, "valence_top_at": "near k = (0, 0, 0.4)", "distance_to_the_next_valence_band_eV": 0.0}, "structure": {"cell": {"a": 13.246, "b": 7.138, "c": 8.175}, "sites": [["Cu", "4a", 0.0589, 0.1521, 0], ["Cu", "4a", 0.0731, 0.6446, 0.3868], ["C", "4a", 0.0095, 0.4294, 0.0723], ["C", "4a", 0.0176, 0.9125, 0.3065], ["C", "4a", 0.1676, 0.6976, 0.8579], ["C", "4a", 0.1818, 0.1865, 0.538], ["C", "4a", 0.2119, 0.6681, 0.4284], ["N", "4a", 0.037, 1.004, 0.1917], ["N", "4a", 0.0393, 0.5104, 0.1873], ["N", "4a", 0.202, 0.1737, 0.9602], ["N", "4a", 0.2106, 0.7432, 0.0211], ["H", "4a", 0.0899, 0.746, 0.853], ["H", "4a", 0.1387, 0.253, 0.4405], ["H", "4a", 0.1539, 0.2304, 0.6568], ["H", "4a", 0.1704, 0.5464, 0.8416], ["H", "4a", 0.177, 0.0349, 0.5261], ["H", "4a", 0.1672, 0.6801, 0.11], ["H", "4a", 0.2129, 0.7674, 0.7652], ["H", "4a", 0.2041, 0.8852, 0.0389]], "relaxed_in": "r²SCAN+rVV10", "starting_structure": "a measured one from the Crystallography Open Database"}, "ground_state": {"method": "r²SCAN+rVV10", "program": "dft", "energy_above_hull_meV_per_atom": 208, "magnetic_order": "none"}, "notes_on_the_results": {"notes": ["HSE06 puts the valence top at zone-boundary point k = (0, 0.5, 0.5), so the holes' masses may differ from these.", "The remaining notes are on the crystal's structure and ground state.", "Its volume ends 6% smaller than in the measured structure from which it began."]}, "run_times": {"this_property": ["r²SCAN+rVV10 single point with band energies, 7 runs (76 atoms, 18 k-points): from 18 s (bands at 1 k-point) to 4.4 min (bands at 320 k-points) on 16 vCPUs (AMD EPYC), summing to 16 min.", "BoltzTraP2, band interpolation and Boltzmann transport (76 atoms, 10 bands, 423 irreducible k-points): 9 s on 4 vCPUs (Intel Xeon).", "Together these used 4.2 vCPU-hours."]}}